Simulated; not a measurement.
{"formula": "Cs3AcBi2Se6", "space_group": "C2/m", "property": "relaxed structure and formation energy", "method": {"name": "r²SCAN+rVV10", "program": "dft", "known_error": "On compounds with a large volume per atom in our tests, it missed measured formation enthalpies by 0.06 eV per atom and volumes by 1.7% on average."}, "notes": ["A learned potential took the relaxation's first steps, and DFT finished it. No distortion of lower symmetry was looked for, except any that an order of spins or orbitals brings, so the crystal may be unstable against one.", "The values with spin–orbit coupling rest on a further run, with no atom moved. All the others leave it out. In our tests on four compounds of Pb, formation energies lay 0.12 eV per atom below measured enthalpies on average without the coupling, and 0.03 below with it.", "The hull is built from a list of measured and predicted phases of these elements, in the same method. Most of those were relaxed by a learned potential and then loosely by DFT, which in a few left the potential's cell as it was.", "Without spin–orbit coupling, which lowers free atoms of Tl, Pb, Bi and Po, the cohesive energy is too high.", "A label such as Cs1 counts that element's sites, in the structure's order.", "The formation energy is relative to bcc Cs, rhombohedral Bi, fcc Ac and trigonal Se.", "Our list of phases has no other structure of this formula, so none was compared.", "Actinium has no stable isotope, so this crystal is radioactive.", "Without spin–orbit coupling, the gap in r²SCAN+rVV10 of a compound of Pb, Bi or Po can be far wider than the real one, as it is in PbTe and Bi₂Te₃.", "With spin–orbit coupling a gap in r²SCAN+rVV10 is usually too narrow, so it needn't be nearer the real one than the gap without."], "values": {"formation_energy_eV_per_atom": -1.314, "energy_above_hull_meV_per_atom": 3, "cohesive_energy_eV_per_atom": 3.6, "band_gap_eV": 2.37, "gap_is_direct": false, "least_direct_gap_eV": 2.38, "density_g_per_cm3": 5.99, "volume_Å3_per_atom": 35.05, "magnetic_order": "none", "formation_energy_with_spin_orbit_eV_per_atom": -1.262, "band_gap_with_spin_orbit_eV": 1.77, "least_direct_gap_with_spin_orbit_eV": 1.79, "dimensions_of_bonding": 3, "is_polar": false, "nearest_neighbours_Å": {"Bi–Se": 2.98, "Ac–Se": 3.1, "Cs–Se": 3.53}, "neighbours": {"Cs1": "6 Se (2 at 3.53 and 4 at 3.63 Å) [CsSe₆ octahedron, angles 74 to 106°]", "Cs2": "6 Se (2 at 3.54, 2 at 3.62 and 2 at 3.63 Å) [CsSe₆ octahedron, angles 74 to 106°]", "Bi": "6 Se at 2.98 Å [BiSe₆ octahedron, angles 85 to 93°]", "Ac": "6 Se (2 at 3.10 and 4 at 3.11 Å) [AcSe₆ octahedron, angles 85 to 95°]", "Se1": "2 Bi at 2.98 Å, 1 Ac at 3.10 Å and 3 Cs (1 at 3.53 and 2 at 3.62 Å)", "Se2": "2 Bi at 2.98 Å, 1 Ac at 3.11 Å and 3 Cs (1 at 3.54 and 2 at 3.63 Å)"}, "lowest_mixture_of_other_formulas": [{"formula": "CsBiSe2", "space_group": "R-3m", "share_of_atoms": 0.667, "formation_energy_eV_per_atom": -0.924, "structure_is_by_analogy": true}, {"formula": "CsAcSe2", "space_group": "R-3m", "share_of_atoms": 0.333, "formation_energy_eV_per_atom": -2.103, "structure_is_from": "Alexandria"}], "energy_above_that_mixture_meV_per_atom": 3}, "structure": {"cell": {"a": 7.623, "b": 13.203, "c": 8.738, "beta": 106.94}, "sites": [["Cs", "2a", 0, 0, 0], ["Cs", "4g", 0, 0.3359, 0], ["Bi", "4h", 0, 0.1668, 0.5], ["Ac", "2d", 0, 0.5, 0.5], ["Se", "4i", 0.2185, 0, 0.6949], ["Se", "8j", 0.2389, 0.3268, 0.6964]], "relaxed_in": "r²SCAN+rVV10", "before_relaxation": {"source": "a calculated one from the Alexandria database", "space_group": "C2/m", "cell": {"a": 7.743, "b": 13.407, "c": 8.806, "beta": 107.07}, "sites": [["Cs", "2a", 0, 0, 0], ["Cs", "4g", 0, 0.3347, 0], ["Bi", "4h", 0, 0.1666, 0.5], ["Ac", "2d", 0, 0.5, 0.5], ["Se", "4i", 0.2191, 0, 0.693], ["Se", "8j", 0.2374, 0.3274, 0.6939]]}}, "notes_on_the_results": {"notes": ["Through its 6 Se, Bi shares edges with 3 Bi and 3 Ac. Through its 6 Se, Ac shares edges with 6 Bi. That count leaves out Cs.", "No moments survive from a start with parallel spins.", "The band gap is indirect, from a point near k = (0.12, 0, −0.24) to the zone-boundary point k = (0, 0, 0.5). At their nearest, the two edges' k-points lie 0.25 Å⁻¹ apart. The least direct gap lies at the zone-boundary point k = (0, 0, 0.5). Here k is in the reciprocal axes of the conventional cell."]}, "run_times": {"relaxation_and_ground_state": ["The learned potential PET-MAD, first guess at the structure, which DFT may not use (12 atoms): 11 s on 4 vCPUs (AMD EPYC).", "r²SCAN+rVV10 single point, 2 runs (12 atoms): 27 s (18 k-points) and 59 s (3×3×3 k-mesh, spin-polarised) on 4 vCPUs (AMD EPYC).", "r²SCAN+rVV10 relaxation, 2 runs (12 atoms): 42 s (100 k-points, 2 steps) and 69 s (3×3×3 k-mesh, 8 steps) on 16 vCPUs.", "r²SCAN+rVV10 single point with band energies, 2 runs (12 atoms, 3×3×3 k-mesh): 15 s (bands at 72 k-points) and 16 s (bands at 39 k-points) on 16 vCPUs (AMD EPYC).", "r²SCAN+rVV10 single point with band energies (12 atoms, 3×3×3 k-mesh, bands at 11 k-points): 33 s on 4 vCPUs (AMD EPYC).", "r²SCAN+rVV10+SOC single point with band energies, 2 runs (12 atoms, 18 k-points): 61 s (bands at 11 k-points) and 17 min (with a search for the band edges over many further k-points) on 16 vCPUs.", "Together these used 5.6 vCPU-hours."]}}